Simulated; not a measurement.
{"material": "amorphous SiO₂/largely crystalline HfO₂ with an oxide layer of 75% Ta and 25% P", "family": "dipole layers between amorphous silica and largely crystalline hafnia", "design": {"dopant": "Ta", "codopant": "P", "share": 25}, "added_cations_1e14_per_cm2": {"P": 1.81, "Ta": 5.44}, "method": "Learned potentials made this structure. NEP89 quenched the two films, and PET-MAD relaxed them, and then, with every mass set to 25 u, melted the middle of the stack at 5000 K, held it at 3200 K for 4.5 ps, cooled it to 1400 K in 9 ps and then to 100 K, and relaxed it. r²SCAN at 500 eV (PAW, Γ point, dipole correction) then relaxed it for up to 12 steps, towards 0.12 eV/Å. Atoms tagged 0 stayed where the potentials put them, and those tagged 2 moved as one body. The undoped stacks' and crystalline oxides' values were calculated beforehand in the DFT code, with the same PAW files. A threshold shift is the vacuum step of a blank, which is the same stack with a layer of HfO₂, less this stack's. In trials with P alone, no chain of bonds joined the silica to the hafnia in 3 of 16 cells. The shift of such a cell is that of two separate faces with the oxide between them, and not of a bonded gate stack.", "check_against_measurements": "This method missed its check: for six elements, differences between mean shifts were 0.32 V off, where 0.25 was allowed and predicting no change gives 0.44. That supports a large change's direction, and not its size. The other quantities are unchecked.", "limits": "There is no silicon channel, gate metal or fixed charge, and the layer was put at the interface by hand. The potentials have no explicit long-range electrostatics. PET-MAD's energies favour large dipoles more than r²SCAN's do, so it probably exaggerates differences between layers. The slab's free faces can set its gap. The melt's height is fixed by an assumed volume for each oxide, which the added thickness mostly repeats.", "note": "This is one small glass. Its step scatters from glass to glass by 0.6 to 1.2 V, depending on the layer, so only the mean of many is a prediction. A state's shares are as the DFT code divides it among the atoms, and another division would give other shares.", "zero_of_the_shifts": "The blank only adds HfO₂ to HfO₂, which should shift nothing, yet its vacuum step lies 0.26 ± 0.05 V from that of the stack with no layer, for an unknown cause. So the zero of these shifts is unsure by about that much, and those from the blank were mostly more negative than the measured ones. This layer's mean shift is negative from the blank and positive from the stack with no layer, so the calculation doesn't show which way it moves a threshold.", "threshold_shift_of_all_cells_V": {"mean": -0.209, "standard_error": 0.077, "cells": 125, "mean_from_the_stack_with_no_layer": 0.042}, "left_out_of_the_mean_because": "the gap was under 0.2 eV", "r2SCAN": {"vacuum_step_hafnia_less_silica_eV": -4.073, "slab_gap_eV": 0.029, "highest_filled_state_shares": {"O": 0.96, "Si": 0.04, "Hf": 0.0, "Ta": 0.0, "P": 0.0}, "lowest_empty_state_shares": {"O": 0.37, "Si": 0.0, "Hf": 0.16, "Ta": 0.46, "P": 0.01}, "threshold_shift_V": 2.149, "largest_force_left_eV_per_angstrom": 0.307, "dopants": {"P": {"effective_coordination_number": 3.99, "oxygen_bond_angstrom": 1.533, "share_of_its_oxygens_on_Si": 0.25, "share_of_its_oxygens_on_Hf": 0.12}, "Ta": {"effective_coordination_number": 5.27, "oxygen_bond_angstrom": 1.952, "share_of_its_oxygens_on_Si": 0.26, "share_of_its_oxygens_on_Hf": 0.44}}, "Si_O_Si_bridges": 43, "oxygens_on_one_Si": 10, "O_O_bonds": 0}, "structure_from_the_learned_potentials": {"cell_angstrom": [10.5, 10.5, 30.0], "elements": "O O O O O Si O Si O O O O Si O Si O Si O Si O O O O Si O Si Si Si O Si O O O Si O Si Si O Si Si O O Si O O Si O Si O O O O O O O Si Si O O O O Si O O O O O O Si O O Si O O O O Hf O Hf Hf Hf Hf O O O O O O O Hf O O O O O O Hf O Hf Hf O O O O O O Hf O O O O Hf O Hf O O O Hf O Hf O O O O Hf O O O O O Hf Hf Hf O O Hf Hf O O Hf O Hf Hf Hf O Ta P O O O O O P O O O Ta O O O O Ta O O O Ta O O O Ta O Ta", "tags": "1110100010101001100111111110100100011111110100100011001110100000010000101121112222212122212111212212111121221121212122222211221222121111121121121111111111111111111111111111", "positions_angstrom": [[2.471, 1.371, 11.582], [2.498, 7.366, 9.568], [3.834, 4.941, 9.793], [7.817, 4.798, 8.045], [6.374, 2.869, 15.65], [1.522, 1.25, 6.294], [5.402, 3.393, 7.788], [4.64, 0.647, 6.426], [4.374, 10.291, 12.084], [2.52, 8.545, 5.474], [2.856, 6.626, 11.919], [1.077, 5.396, 6.775], [2.945, 10.327, 11.348], [9.558, 6.74, 8.006], [8.636, 4.002, 6.889], [9.269, 1.151, 9.312], [1.7, 7.69, 12.403], [3.071, 0.876, 6.18], [10.462, 2.067, 8.648], [4.216, 9.708, 14.82], [0.249, 7.429, 11.664], [8.302, 6.905, 10.179], [2.502, 0.14, 17.522], [10.496, 4.583, 11.204], [0.002, 0.762, 11.57], [9.27, 7.867, 11.097], [4.985, 10.345, 13.562], [1.106, 8.886, 6.192], [4.083, 3.469, 14.945], [4.436, 5.568, 5.793], [0.708, 10.421, 5.732], [0.823, 2.658, 9.864], [4.964, 9.688, 5.792], [10.241, 6.297, 6.587], [1.336, 2.779, 5.689], [7.861, 9.689, 12.9], [1.903, 7.301, 15.582], [8.009, 0.258, 11.676], [9.893, 4.741, 14.084], [9.28, 0.236, 10.642], [1.69, 7.546, 14.017], [9.416, 4.703, 9.987], [2.011, 4.146, 6.321], [9.516, 9.204, 10.208], [1.316, 8.785, 7.818], [4.153, 4.334, 8.273], [0.549, 3.291, 12.152], [5.995, 3.208, 6.264], [0.04, 7.7, 5.809], [4.352, 5.691, 7.414], [9.722, 5.187, 12.537], [8.395, 8.254, 12.408], [7.597, 3.036, 6.158], [9.241, 5.176, 5.92], [2.918, 9.979, 9.769], [1.015, 1.992, 11.33], [2.706, 6.0, 10.39], [9.753, 3.099, 7.63], [6.356, 9.547, 13.41], [5.626, 4.54, 5.399], [3.855, 8.33, 7.713], [4.02, 8.399, 6.083], [4.667, 7.1, 5.347], [5.421, 1.825, 5.66], [1.115, 1.322, 7.839], [2.037, 9.241, 12.118], [2.792, 3.655, 7.674], [5.012, 0.698, 8.01], [2.661, 8.774, 8.736], [3.067, 4.83, 5.279], [0.871, 4.928, 14.708], [8.626, 5.834, 8.975], [5.602, 0.446, 21.073], [0.789, 2.736, 19.878], [2.217, 2.091, 24.72], [2.424, 3.525, 17.4], [3.953, 9.576, 20.597], [7.492, 7.944, 19.018], [7.467, 8.489, 24.292], [2.215, 5.902, 23.197], [0.466, 8.49, 24.295], [0.467, 3.238, 24.295], [7.467, 7.016, 22.904], [0.899, 8.371, 18.868], [0.466, 9.74, 22.71], [2.138, 8.215, 21.093], [0.467, 1.767, 22.905], [5.718, 7.344, 24.719], [0.467, 4.49, 22.712], [5.537, 7.172, 19.018], [9.214, 9.783, 24.666], [1.448, 2.462, 15.13], [0.423, 5.896, 19.178], [9.352, 9.15, 17.485], [9.216, 2.091, 24.718], [0.062, 2.458, 17.476], [3.967, 8.488, 24.296], [7.466, 1.766, 22.904], [5.71, 1.596, 19.366], [5.716, 5.902, 23.197], [6.711, 5.355, 18.742], [2.207, 5.286, 21.03], [5.715, 5.702, 21.089], [7.778, 7.845, 15.722], [2.216, 7.342, 24.721], [9.375, 8.463, 20.517], [5.715, 0.653, 23.194], [9.216, 7.342, 24.72], [9.383, 0.472, 21.005], [5.72, 8.436, 20.652], [3.964, 4.488, 22.714], [0.594, 9.645, 20.618], [7.466, 9.739, 22.709], [2.245, 6.862, 19.629], [3.964, 9.738, 22.711], [4.661, 0.019, 18.708], [2.214, 9.784, 24.669], [2.216, 0.653, 23.195], [0.467, 7.016, 22.906], [9.216, 0.654, 23.194], [5.716, 2.093, 24.719], [5.716, 4.534, 24.671], [3.615, 2.509, 19.785], [9.083, 5.728, 21.028], [7.466, 3.238, 24.295], [3.966, 1.766, 22.906], [8.991, 3.23, 20.591], [3.966, 7.015, 22.908], [7.464, 4.489, 22.712], [2.213, 4.533, 24.672], [7.417, 4.574, 20.593], [9.217, 5.903, 23.196], [7.539, 9.454, 20.535], [7.989, 3.043, 18.264], [5.953, 3.166, 20.662], [2.098, 1.911, 18.62], [4.161, 4.306, 20.602], [9.216, 4.532, 24.668], [2.29, 0.337, 20.906], [9.348, 1.722, 19.27], [5.717, 9.784, 24.668], [0.211, 4.485, 20.638], [9.467, 7.425, 18.71], [3.966, 3.238, 24.296], [3.677, 8.193, 19.138], [8.092, 9.823, 16.094], [8.1, 6.382, 15.929], [5.232, 1.463, 13.93], [0.51, 7.663, 16.357], [8.861, 6.111, 17.232], [0.418, 0.339, 18.835], [8.622, 10.127, 14.278], [5.028, 2.247, 15.254], [8.921, 5.905, 14.733], [4.392, 1.374, 16.303], [2.65, 8.57, 16.39], [10.208, 1.927, 15.758], [0.359, 0.076, 15.743], [3.938, 5.695, 19.162], [9.364, 3.292, 14.67], [6.819, 5.524, 16.009], [4.365, 9.711, 16.783], [1.329, 5.184, 10.538], [5.19, 8.09, 17.231], [6.339, 10.158, 16.422], [0.946, 9.482, 17.155], [8.591, 1.105, 16.507], [2.725, 5.969, 15.999], [5.306, 3.169, 18.007], [2.378, 4.065, 15.649], [7.529, 0.578, 19.245], [6.752, 3.99, 17.313]]}, "structure_after_r2SCAN": {"cell_angstrom": [10.5, 10.5, 30.0], "elements": "O O O O O Si O Si O O O O Si O Si O Si O Si O O O O Si O Si Si Si O Si O O O Si O Si Si O Si Si O O Si O O Si O Si O O O O O O O Si Si O O O O Si O O O O O O Si O O Si O O O O Hf O Hf Hf Hf Hf O O O O O O O Hf O O O O O O Hf O Hf Hf O O O O O O Hf O O O O Hf O Hf O O O Hf O Hf O O O O Hf O O O O O Hf Hf Hf O O Hf Hf O O Hf O Hf Hf Hf O Ta P O O O O O P O O O Ta O O O O Ta O O O Ta O O O Ta O Ta", "tags": "1110100010101001100111111110100100011111110100100011001110100000010000101121112222212122212111212212111121221121212122222211221222121111121121121111111111111111111111111111", "positions_angstrom": [[2.333, 1.341, 11.663], [2.521, 7.392, 9.61], [3.831, 4.945, 9.8], [7.817, 4.798, 8.045], [5.996, 3.026, 15.413], [1.522, 1.25, 6.294], [5.402, 3.393, 7.788], [4.64, 0.647, 6.426], [4.287, 10.238, 11.933], [2.52, 8.545, 5.474], [2.763, 6.61, 11.927], [1.077, 5.396, 6.775], [2.816, 10.332, 11.294], [9.558, 6.74, 8.006], [8.636, 4.002, 6.889], [9.223, 1.189, 9.256], [1.582, 7.685, 12.302], [3.071, 0.876, 6.18], [10.462, 2.067, 8.648], [4.019, 9.773, 14.659], [0.158, 7.43, 11.531], [8.237, 6.914, 10.165], [2.211, 0.211, 17.338], [10.476, 4.615, 11.173], [-0.178, 0.82, 11.587], [9.179, 7.925, 11.04], [4.838, 10.374, 13.415], [1.106, 8.886, 6.192], [3.685, 3.49, 14.664], [4.436, 5.568, 5.793], [0.708, 10.421, 5.732], [0.783, 2.643, 9.895], [4.964, 9.688, 5.792], [10.241, 6.297, 6.587], [1.336, 2.779, 5.689], [7.73, 9.824, 12.797], [1.669, 7.321, 15.455], [7.831, 0.334, 11.538], [9.581, 4.815, 13.989], [9.156, 0.289, 10.573], [1.42, 7.526, 13.903], [9.405, 4.711, 9.967], [2.011, 4.146, 6.321], [9.418, 9.26, 10.16], [1.316, 8.785, 7.818], [4.153, 4.334, 8.273], [0.494, 3.34, 12.165], [5.995, 3.208, 6.264], [0.04, 7.7, 5.809], [4.352, 5.691, 7.414], [9.642, 5.256, 12.454], [8.378, 8.402, 12.396], [7.597, 3.036, 6.158], [9.241, 5.176, 5.92], [2.784, 10.03, 9.727], [0.901, 2.001, 11.37], [2.698, 5.994, 10.378], [9.753, 3.099, 7.63], [6.238, 9.608, 13.351], [5.626, 4.54, 5.399], [3.855, 8.33, 7.713], [4.02, 8.399, 6.083], [4.667, 7.1, 5.347], [5.421, 1.825, 5.66], [1.115, 1.322, 7.839], [1.934, 9.237, 12.077], [2.792, 3.655, 7.674], [5.012, 0.698, 8.01], [2.661, 8.774, 8.736], [3.067, 4.83, 5.279], [0.46, 4.995, 14.814], [8.626, 5.834, 8.975], [5.304, 0.728, 20.803], [0.487, 2.891, 19.632], [1.907, 2.367, 24.435], [2.082, 3.534, 17.265], [3.683, 9.861, 20.304], [7.19, 8.066, 18.862], [7.157, 8.764, 24.008], [1.906, 6.178, 22.912], [0.157, 8.765, 24.01], [0.157, 3.514, 24.01], [7.157, 7.291, 22.62], [0.57, 8.549, 18.687], [0.156, 10.016, 22.426], [1.841, 8.472, 20.869], [0.158, 2.043, 22.62], [5.408, 7.619, 24.434], [0.157, 4.766, 22.427], [5.23, 7.367, 18.815], [8.905, 10.058, 24.381], [1.101, 2.497, 14.999], [0.161, 6.06, 18.907], [9.058, 9.177, 17.274], [8.906, 2.367, 24.434], [-0.432, 2.794, 17.214], [3.658, 8.764, 24.011], [7.156, 2.042, 22.62], [5.49, 1.891, 19.073], [5.406, 6.178, 22.912], [6.403, 5.538, 18.506], [1.902, 5.527, 20.778], [5.402, 5.977, 20.812], [7.501, 7.998, 15.45], [1.906, 7.618, 24.436], [9.076, 8.674, 20.306], [5.406, 0.929, 22.909], [8.907, 7.617, 24.435], [9.087, 0.729, 20.727], [5.386, 8.684, 20.42], [3.655, 4.764, 22.429], [0.244, 9.879, 20.338], [7.156, 10.015, 22.424], [1.943, 7.118, 19.408], [3.655, 10.014, 22.427], [4.368, 0.31, 18.471], [1.904, 10.059, 24.384], [1.906, 0.929, 22.91], [0.157, 7.292, 22.621], [8.907, 0.929, 22.909], [5.406, 2.368, 24.435], [5.406, 4.81, 24.386], [3.332, 2.722, 19.646], [8.792, 5.961, 20.742], [7.156, 3.514, 24.01], [3.657, 2.042, 22.621], [8.664, 3.511, 20.058], [3.656, 7.291, 22.624], [7.154, 4.765, 22.427], [1.904, 4.809, 24.387], [7.108, 4.81, 20.307], [8.907, 6.178, 22.911], [7.232, 9.626, 20.306], [7.192, 2.957, 18.116], [5.637, 3.426, 20.427], [1.851, 1.951, 18.564], [3.848, 4.543, 20.33], [8.906, 4.807, 24.383], [1.969, 0.607, 20.52], [8.954, 1.859, 18.832], [5.407, 10.06, 24.383], [-0.088, 4.655, 20.327], [9.154, 7.534, 18.528], [3.657, 3.514, 24.011], [3.366, 8.461, 18.878], [7.793, 9.943, 15.946], [7.737, 6.523, 15.709], [4.997, 1.514, 13.724], [0.28, 7.692, 16.238], [8.496, 6.262, 17.012], [0.07, 0.505, 18.527], [8.389, 10.451, 14.182], [4.686, 2.337, 14.996], [8.517, 5.95, 14.53], [4.083, 1.467, 16.073], [2.387, 8.655, 16.187], [9.842, 2.032, 15.555], [0.06, 0.173, 15.57], [3.616, 5.946, 18.914], [8.988, 3.342, 14.43], [6.407, 5.749, 15.795], [4.053, 9.851, 16.601], [1.316, 5.177, 10.5], [4.951, 8.255, 17.04], [6.063, 10.333, 16.288], [0.66, 9.557, 16.916], [8.385, 1.136, 16.618], [2.5, 5.995, 15.867], [4.739, 3.52, 17.73], [2.04, 4.098, 15.54], [7.205, 0.652, 19.015], [6.251, 4.183, 17.048]]}, "run_times": ["melt and quench of 2 cells with the learned potential PET-MAD, 64 runs (172 atoms): 3,131 to 8,071 s each on 4 vCPUs (AMD EPYC).", "r²SCAN relaxation, 128 runs (172 atoms): 114 to 1,486 s each on 16 vCPUs (AMD EPYC, Intel Xeon).", "HSE06 single point, 4 runs (172 atoms): 612 to 1,026 s each on 16 vCPUs (AMD EPYC, Intel Xeon)."]}